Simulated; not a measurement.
{"formula": "RaZr2F10", "space_group": "C2/c", "property": "electric field gradients and quadrupole couplings", "method": {"name": "r²SCAN", "program": "dft", "known_error": "In our tests on 74 crystals, 83 quadrupole couplings of various elements lay typically 10% from the measured ones, and within 25% four times in five, though small ones can be far off."}, "notes": ["The gradients are for atoms at rest. Vzz is the tensor's principal value of largest size. A coupling is the size of eQVzz/h, for the isotope's tabulated quadrupole moment Q (Stone, IAEA, INDC(NDS)-0833, 2021). A site's number counts its element's sites in the structure's order.", "We haven't compared a gradient at Ra with measurement, so the known error doesn't cover it.", "The values leave out spin–orbit coupling.", "The remaining notes are on the crystal's structure and ground state.", "Nearly all the compounds of Ra from which the hull is built are copies of like elements' compounds, so a missing competing phase is likelier than usual.", "The gap of a halide in r²SCAN is typically 25 to 35% too narrow, by our tests."], "caution": "Some of these results are doubtful; see the notes after them.", "values": {"sites": {"Ra": {"Vzz_1e21_V_per_m2": 2.97, "asymmetry": 0.44}, "Zr": {"Vzz_1e21_V_per_m2": -5.24, "asymmetry": 0.95, "Vzz_axis": "at 44° to its shortest bond (to F)", "isotope": "91Zr", "quadrupole_coupling_size_MHz": 22.3, "highest_NQR_line_MHz": 5.95}, "F1": {"Vzz_1e21_V_per_m2": 6.99, "asymmetry": 0.03}, "F2": {"Vzz_1e21_V_per_m2": 6.64, "asymmetry": 0.01}, "F3": {"Vzz_1e21_V_per_m2": 3.79, "asymmetry": 0.22}, "F4": {"Vzz_1e21_V_per_m2": 4.52, "asymmetry": 0.64}, "F5": {"Vzz_1e21_V_per_m2": 4.29, "asymmetry": 0.35}, "F6": {"Vzz_1e21_V_per_m2": 4.51, "asymmetry": 0.44}}}, "structure": {"cell": {"a": 6.195, "b": 15.764, "c": 8.794, "beta": 106.79}, "sites": [["Ra", "4e", 0, 0.0708, 0.25], ["Zr", "8f", 0.1884, 0.3428, 0.1014], ["F", "4e", 0, 0.2951, 0.25], ["F", "4e", 0, 0.7982, 0.25], ["F", "8f", 0.1036, 0.358, 0.5606], ["F", "8f", 0.1543, 0.2063, 0.0704], ["F", "8f", 0.1972, 0.0565, 0.9935], ["F", "8f", 0.2602, 0.0717, 0.7266]], "relaxed_in": "r²SCAN", "starting_structure": "a guess, made by putting other elements into another crystal's structure, with its cell estimated from like compounds, by learned potentials and a fit to DFT's volumes"}, "ground_state": {"method": "r²SCAN", "program": "dft", "energy_above_hull_meV_per_atom": 12, "magnetic_order": "none"}, "notes_on_the_results": {"notes": ["Where the asymmetry is near 1, Vzz's sign and axis say little."]}, "run_times": {"this_property": ["r²SCAN single point with electric field gradients (26 atoms, 96 k-points): 21 s on 16 vCPUs (Intel Xeon)."]}}